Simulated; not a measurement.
{"film": "amorphous InGaZnO₄ of low density (5.53 g/cm³)", "defect": "two H in an oxygen vacancy", "method": "Plane-wave PAW DFT in VASP 6.6.1, with the potentials In_d, Ga_d_GW, Zn, O and H, at 450 eV, in a periodic amorphous cell of about 72 metal atoms, made self-consistent at the one k-point (¼, ¼, ¼). Each run begins with a rough one in PBEsol, which in a charged cell gives a BRMIX warning, as it starts from neutral atoms. Every run is a single point at a structure that r²SCAN relaxed in our DFT code, in a cell that a learned potential had quenched. A defect's structure is a minimum from a search about one site. It needn't be the lowest there, nor its charge the stable one. The cell has one defect for about 100 O, and a uniform background cancels any charge. Its O are matched to the perfect film's by the least movement, which also names any vacant site, and a distance from the defect is from the nearest of that site and its H. r²SCAN and LAK are meta-GGAs, and HSE06 is a screened hybrid. A quadrupole coupling, as NMR sees it, is C_Q = eQV_zz/h, where V_zz is the largest principal value in size of the electric field gradient at the nucleus, with the atoms at rest and no spin. η is that tensor's asymmetry, from 0 to 1, and near 1 the sign of C_Q means little. Q is 2.85783 for ²H, −25.58 for ¹⁷O, 772 for ¹¹⁵In, 107 for ⁷¹Ga and 122 for ⁶⁷Zn, in mb (Pyykkö, Mol. Phys. 116, 1328, 2018), the last good to 8%. The cores are frozen, so their polarisation is left out. The atoms described are any H, any hydroxyl's O, the nearest metal to any H on metal and, where electrons are trapped, the nearby metal or pair of metals whose spheres gain most s electrons in r²SCAN. Beside an H, those must also match the metals that hold the electrons in our DFT code. If that leaves no O or no metal, the most changed one is added, which is that within 4 Å whose 1s level the defect moves most, up or down. In, Ga and Zn count as bonded to O within 2.65, 2.35 and 2.5 Å, and to H within 2.45, 2.2 and 2.25, and H to O within 1.3.", "film's_making": "The film is modelled by 8 cubic, periodic and stoichiometric cells of 168 atoms, with no surface and no hydrogen of their own. A learned potential cooled each from a melt, at 10 K/ps from 1,900 to 700 K, in a swollen box that it then released, which left it less dense, with wider voids. r²SCAN relaxed the cells to zero pressure, though a cube keeps a shear stress of about 1 GPa, and aged them: it put a vacancy (neutral, and +2) or a proton at each O, or a hydride beside each metal atom, relaxed, undid that and relaxed again, and kept any form that was over 0.04 eV lower with no O–O or metal–metal bond. A wider search can still find lower ones. A sputtered or ALD film isn't made so, and its structure may differ.", "known_errors": "Against PySCF's r²SCAN with all electrons in 11 small molecules, the gradients at In, Ga and Zn were on average 10 to 12% too small with the usual potentials, and 2 to 4% with semicore ones, which free the next s and p shells. With either they were about 4% too small at O, and 3% too large at H. In four cells of amorphous InGaZnO₄, semicore potentials raised In's by 10%, Ga's by 9% and Zn's by 4%. No value here is corrected for that. In five defects' cells with the usual potentials, a cutoff of 600 eV or four k-points moved an element's in r²SCAN by under 1% on average. No larger cell was tried, and no second code has repeated a film.", "lab_check": "Against seven measured couplings of Zn, Ga and O in crystalline oxides and hydroxides, r²SCAN's median miss was 20%, which misses our bar of 15%, LAK's 20% and HSE06's 18%. r²SCAN's were 20 to 26% too small at three Ga, 43% at the one Zn, and up to 17% too large at three O. With semicore potentials, which we tried afterwards, its median miss was 18%. We found none at In or H, or in a film.", "series": "Quadrupole couplings: pairs of H in oxygen vacancies in amorphous InGaZnO₄ of low density (5.53 g/cm³)", "cell": {"name": "cell 2, site 166", "atoms_with_no_defect": "In24 Ga24 Zn24 O96", "side_Å": 12.94, "film's_density_g/cm³": 5.53}, "charge": "+2", "hydrogen_is": "one H on metal and a hydroxyl", "metals_about_the_vacant_site_in_the_perfect_film": "In3Ga", "atoms_within_4_Å_of_the_defect_or_described_below,_by_their_numbers_in_this_cell,_xyz_in_Å": "the vacant site: 0.35 0.10 0.13; H 167: 0.00 0.00 0.00; H 168: -0.89 -2.30 -1.28; O 121: -0.40 -1.87 -2.02; Ga 43: -0.44 -0.05 -1.56; O 165: -1.91 -2.08 0.21; In 2: -1.23 -0.61 1.61; O 89: 2.28 1.48 0.22; In 0: 0.59 2.23 1.30; In 13: 2.88 -0.42 -0.09; O 143: -0.20 0.85 2.63; O 126: 0.62 1.10 -2.53; O 145: -2.16 0.53 -1.76; In 14: 0.10 -2.91 -3.86; O 104: 2.02 -2.24 0.53; In 20: -3.44 -0.92 -0.78; O 109: 0.11 3.07 -0.54; In 11: -1.56 -3.70 1.48; O 77: 1.36 -4.17 -2.59; O 119: -3.06 0.29 1.05; Zn 65: 2.28 -3.08 -1.20; O 107: -3.04 -4.68 -1.94; O 162: 0.41 -4.35 0.97; O 83: 2.65 -1.13 -2.05; O 91: -0.26 -2.24 2.62; O 113: -4.05 -1.87 -2.62; In 18: 1.95 2.83 -1.47; O 122: -1.86 -3.41 -4.55; Zn 62: 0.34 -5.87 -1.86; O 132: 0.65 -1.03 -4.53; Ga 38: 1.37 -3.11 2.13; Ga 27: -4.52 -3.64 -2.26", "about_this_form": ["The film doesn't go back once this defect is undone, so its changes include a lasting rearrangement."], "nuclei": [{"nucleus": "²H of atom 167", "is": "an H on metal", "neighbours_(and_how_many_O_each_metal_has)": "Ga at 1.62 Å (3 O), In at 2.11 Å (5 O); nearest O at 2.73 and 2.77 Å", "C_Q_MHz": {"r²SCAN": 0.065, "LAK": 0.068, "HSE06": 0.067}, "η": {"r²SCAN": 0.24, "LAK": 0.25, "HSE06": 0.24}}, {"nucleus": "²H of atom 168", "is": "a hydroxyl's H", "neighbours_(and_how_many_O_each_metal_has)": "nearest O at 0.984 and 1.82 Å; its O has Ga at 1.87 Å (3 O), In at 2.18 Å (5 O)", "C_Q_MHz": {"r²SCAN": 0.237, "LAK": 0.236, "HSE06": 0.238}, "η": {"r²SCAN": 0.1, "LAK": 0.1, "HSE06": 0.1}}, {"nucleus": "¹⁷O of atom 121", "is": "a hydroxyl's O", "neighbours_(and_how_many_O_each_metal_has)": "Ga at 1.87 Å (3 O), In at 2.18 Å (5 O); H at 0.984 Å", "from_the_defect_Å": 0.98, "in_the_perfect_film": "Ga at 1.82 Å (4 O), Zn at 1.99 Å (4 O), In at 2.10 Å (5 O)", "moved_from_there_Å": 0.22, "in_the_perfect_film_in_r²SCAN": {"C_Q_MHz": 4.94, "η": 0.93}, "C_Q_MHz": {"r²SCAN": 7.25, "LAK": 7.02, "HSE06": 7.46}, "η": {"r²SCAN": 0.46, "LAK": 0.56, "HSE06": 0.44}}, {"nucleus": "⁷¹Ga of atom 43", "is": "the nearest metal to an H on metal", "neighbours": "O at 1.82, 1.84 and 1.87 Å; H at 1.62 Å; nearest metal Ga at 3.06 Å", "from_the_defect_Å": 1.62, "in_the_perfect_film": "O at 1.82, 1.84, 1.87 and 1.87 Å; nearest metal Ga at 3.10 Å", "moved_from_there_Å": 0.15, "in_the_perfect_film_in_r²SCAN": {"C_Q_MHz": -12.0, "η": 0.66}, "C_Q_MHz": {"r²SCAN": 7.5, "LAK": 7.5, "HSE06": 7.9}, "η": {"r²SCAN": 0.52, "LAK": 0.5, "HSE06": 0.45}}], "other_atoms_within_4_Å": {"columns": "the atom (and its neighbours), its distance from the defect in Å, C_Q in MHz in the perfect film in r²SCAN, the same here in r²SCAN, LAK and HSE06, and η here in r²SCAN", "rows": ["O 165 (In3) 1.82 5.08 3.74 3.48 3.94 0.94", "In 2 (5 O and 1 H, was 5 O) 2.11 -209 246 246 260 0.66", "O 89 (In3, was In4) 2.37 -2.95 4.74 4.49 4.92 0.97", "In 0 (5 O, was 6 O) 2.44 -188 -226 -223 -238 0.39", "In 13 (4 O, was 5 O) 2.59 -205 -243 -239 -260 0.51", "O 143 (In3Zn) 2.67 2.55 3.52 3.14 3.80 0.33", "O 126 (In2Ga2) 2.83 3.57 3.85 3.70 3.96 0.65", "O 145 (In2Ga) 2.83 4.58 4.36 -3.96 4.63 0.95", "In 14 (5 O) 2.84 -211 109 106 115 0.88", "O 104 (InGaZn) 2.90 5.35 5.59 5.25 5.79 0.37", "In 20 (6 O) 2.95 -126 -80 -80 -85 0.82", "O 109 (In2Zn) 3.05 3.90 3.79 3.43 4.04 0.38", "In 11 (5 O) 3.16 373 363 360 382 0.39", "O 77 (InGaZn2) 3.21 -1.94 1.64 1.61 1.73 0.64", "O 119 (In3Zn) 3.25 -1.70 -1.64 -1.51 -1.70 0.30", "Zn 65 (4 O) 3.26 -26.2 -23.4 -23.7 -24.3 0.81", "O 107 (InGaZn) 3.28 4.23 4.04 3.69 4.28 0.60", "O 162 (InGa2) 3.31 4.13 4.42 4.20 4.54 0.38", "O 83 (In2Zn2) 3.40 2.84 3.19 2.94 3.37 0.69", "O 91 (In2GaZn) 3.46 -1.98 1.94 1.83 2.02 0.89", "O 113 (In2GaZn) 3.47 3.95 3.76 3.50 3.96 0.41", "In 18 (6 O) 3.54 232 208 205 219 0.94", "O 122 (In3Ga) 3.59 -2.00 -2.33 -2.19 -2.44 0.13", "Zn 62 (4 O) 3.82 42.3 -42.6 -42.8 -44.7 0.98", "O 132 (In2Ga) 3.82 5.95 6.09 5.63 6.32 0.43", "Ga 38 (5 O) 3.92 15.7 14.8 14.8 15.2 0.15", "Ga 27 (4 O) 3.99 19.9 17.8 17.9 18.5 0.29"]}, "run_times": ["r²SCAN ground state, with core levels and field gradients, in VASP, 2 runs (168 to 169 atoms): 838 to 1,280 s each on 16 vCPUs (AMD EPYC, Intel Xeon).", "LAK ground state, with core levels and field gradients, in VASP (169 atoms): 915 s on 16 vCPUs (AMD EPYC).", "HSE06 ground state, with core levels and field gradients, in VASP (169 atoms): 3,902 s on 16 vCPUs (AMD EPYC)."]}